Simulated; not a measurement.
{"material": "amorphous B₁O₀.₆N₀.₆ on monolayer WS₂", "family": "amorphous insulators on monolayer channels", "design": {"channel": "WS2", "host": "B", "guest": null, "share": 0.3, "nitrogen": 0.5}, "what": "one periodic stack of amorphous B₁O₀.₆N₀.₆ and monolayer WS₂, with two interfaces", "formula": "W12B74H8N46O46S24", "method": "A stack is periodic, with one perfect trigonal prismatic sheet of 12 formula units between the two faces of a film of the insulator. The film was melted and quenched alone by the learned potential PET-MAD, with every mass set to 25 u, and four hydrogens on each face, which extra anions balance (two H₂O in an oxide). Restraints kept it within 21 Å, the anions apart, and each hydrogen on an anion near its face. That potential, with D3's dispersion, laid the sheet on the film and set the stack's height. Then r²SCAN+rVV10 relaxed its atoms for up to about eight steps at Γ, and r²SCAN at one other k-point lined up the sheet and the film's middle by the potentials at their atoms. The insulator's edges are medians over 6 cells of the glass alone, which PET-MAD quenched and r²SCAN relaxed. They are from PBE0 with 1/ε∞ of exact exchange, in one snapshot of PET-MAD's zero-point and 300 K vibrations. The sheet is cut from the 2H crystal, as r²SCAN+rVV10 relaxes that. Its edges are the free sheet's in HSE06, each moved as spin–orbit coupling moves r²SCAN's. The code is our DFT code, but for the crystal, the spin–orbit shifts and the glass's ε∞, which are VASP's.", "check_against_measurements": {"summary": "This method failed its check, against 20 barriers for holes by photoemission on MoS₂ and WS₂ of one or more layers. A change of insulator was 1.31 eV off (root mean square), where 0.5 was allowed and predicting no change gives 1.28. The values were 1.0 eV off, and the worst, one each of TiO₂ and ZnO, 2.5 eV. Three changes of channel on silica were 0.95 eV off, against 0.57. Six conduction edges by internal photoemission were from 0.4 eV too low to 1.4 eV too high. These figures are from before hydrogen was tethered to the anions in the melt. The channel's gap, which the barrier for electrons subtracts, is unchecked, as are the density, the permittivity and the bonds.", "properties": {}}, "caveats": ["The barriers rest on the dipoles of the film's faces, which the potential and the assumed amount of hydrogen set, and the standard errors leave that out. The potential feels no long-range field, and nothing keeps a film unpolarised. So a stack's barriers are for the film's middle, between faces whose own can differ by 2 eV. An insulator that is grown on a sheet may meet it quite differently, and its screening of the sheet's gap isn't included.", "A stack has a gap if r²SCAN gives it over 0.3 eV at its one k-point. The others are averaged in, and the mean is unsound if they are the majority.", "By our own rule, a cell is partly crystallised if its cations' strongest Bragg peak is over half a perfect crystal's. Glassy ones have 0.15 to 0.4 of it, and some lie between.", "The hybrid's gaps of these glasses can miss those of real films by about 2 eV either way. Silica's is 9.9 eV against a measured 8.9 (Afanas'ev and Stesmans, 2000).", "The quick quench leaves defects in some films, such as molecules of water, or silicon with under four anions."], "this_stack": {"electron_barrier_ev": 1.758, "hole_barrier_ev": 3.052, "r2scan_gap_at_one_k_point_ev": 2.04}, "mean_of_all_stacks": {"electron_barrier_ev": 2.355, "hole_barrier_ev": 2.454, "percent_with_a_gap": 62.5}, "partly_crystallised": false, "strongest_bragg_peak_of_the_cations": 0.123, "closest_pair_across_without_hydrogen": {"atoms": "S–O", "angstrom": 3.05}, "hydrogens_on_no_anion": 0, "oxygens_with_two_or_more_hydrogens": 0, "quench_ps": 14.7, "structure_from_learned_potential": {"lattice_angstrom": [[10.97, 0.0, 0.0], [-5.485, 9.5, 0.0], [0.0, 0.0, 28.954]], "sites_fractional": [["W", 0.1579, 0.6694, 0.06], ["S", 0.8255, 0.3364, 0.0058], ["S", 0.8252, 0.3372, 0.1137], ["W", 0.325, 0.0036, 0.0593], ["S", 0.9922, 0.669, 0.0054], ["S", 0.9899, 0.6695, 0.1132], ["W", 0.1587, 0.1696, 0.0594], ["S", 0.825, 0.8367, 0.005], ["S", 0.8241, 0.8358, 0.1127], ["W", 0.3251, 0.5027, 0.0596], ["S", 0.9919, 0.1701, 0.0056], ["S", 0.9916, 0.1693, 0.1135], ["W", 0.4913, 0.836, 0.0598], ["S", 0.1586, 0.5033, 0.0062], ["S", 0.1581, 0.5031, 0.1139], ["W", 0.4913, 0.3361, 0.0589], ["S", 0.1586, 0.0031, 0.0052], ["S", 0.1584, 0.0029, 0.1133], ["W", 0.6581, 0.6696, 0.0589], ["S", 0.3245, 0.3366, 0.0051], ["S", 0.3256, 0.3363, 0.1134], ["W", 0.8254, 0.003, 0.0593], ["S", 0.4911, 0.6703, 0.0053], ["S", 0.4927, 0.6699, 0.1134], ["W", 0.6585, 0.1704, 0.0596], ["S", 0.3242, 0.8358, 0.0062], ["S", 0.325, 0.8373, 0.1137], ["W", 0.8246, 0.5027, 0.0593], ["S", 0.492, 0.1692, 0.0052], ["S", 0.4917, 0.1704, 0.113], ["W", 0.9916, 0.8365, 0.0591], ["S", 0.6588, 0.503, 0.0049], ["S", 0.6579, 0.5034, 0.1128], ["W", 0.9916, 0.3363, 0.0598], ["S", 0.6578, 0.0032, 0.006], ["S", 0.6586, 0.0031, 0.1132], ["N", 0.1382, 0.2369, 0.4748], ["B", 0.2538, 0.3122, 0.6543], ["N", 0.9795, 0.8924, 0.2189], ["N", 0.5912, 0.9724, 0.3699], ["B", 0.2998, 0.1557, 0.7792], ["N", 0.317, 0.0827, 0.8184], ["B", 0.6619, 0.7629, 0.5462], ["O", 0.9043, 0.0434, 0.4662], ["B", 0.0756, 0.0762, 0.6797], ["B", 0.2022, 0.9397, 0.6545], ["N", 0.6057, 0.7333, 0.5925], ["B", 0.4326, 0.1065, 0.5356], ["B", 0.2795, 0.0878, 0.8649], ["O", 0.2812, 0.2603, 0.6157], ["B", 0.2748, 0.5145, 0.7829], ["O", 0.2059, 0.2955, 0.3156], ["B", 0.8314, 0.8138, 0.2228], ["B", 0.1163, 0.3193, 0.4418], ["O", 0.2241, 0.2219, 0.7759], ["B", 0.6797, 0.9974, 0.3321], ["B", 0.6005, 0.3964, 0.6611], ["O", 0.1232, 0.7042, 0.2125], ["O", 0.308, 0.2573, 0.5356], ["O", 0.5036, 0.0108, 0.4444], ["O", 0.4752, 0.4024, 0.2541], ["N", 0.0597, 0.0094, 0.5167], ["B", 0.4587, 0.697, 0.593], ["B", 0.427, 0.5699, 0.5255], ["B", 0.5074, 0.4898, 0.2906], ["O", 0.5548, 0.8655, 0.7951], ["N", 0.9387, 0.5883, 0.8583], ["N", 0.1734, 0.7091, 0.8962], ["N", 0.304, 0.6589, 0.7822], ["B", 0.7663, 0.9994, 0.2479], ["N", 0.5615, 0.6822, 0.5111], ["O", 0.4234, 0.8433, 0.9023], ["N", 0.3631, 0.1122, 0.7445], ["O", 0.0899, 0.6952, 0.4184], ["N", 0.4782, 0.1975, 0.2252], ["B", 0.1251, 0.4552, 0.3957], ["O", 0.2628, 0.4442, 0.8234], ["O", 0.3931, 0.0274, 0.3194], ["N", 0.3537, 0.4617, 0.4921], ["B", 0.9442, 0.9087, 0.6397], ["N", 0.3232, 0.5917, 0.8919], ["B", 0.8598, 0.2559, 0.4278], ["O", 0.7606, 0.7341, 0.3708], ["B", 0.0347, 0.75, 0.4488], ["O", 0.4076, 0.5237, 0.3048], ["B", 0.2137, 0.2893, 0.7376], ["B", 0.3477, 0.012, 0.7805], ["N", 0.4182, 0.7899, 0.6156], ["B", 0.5474, 0.9274, 0.6295], ["N", 0.6907, 0.9774, 0.8935], ["B", 0.7964, 0.917, 0.4818], ["O", 0.8644, 0.2228, 0.9068], ["N", 0.8033, 0.7781, 0.6454], ["B", 0.4083, 0.1544, 0.6975], ["O", 0.5412, 0.0476, 0.6196], ["N", 0.9965, 0.3224, 0.4169], ["B", 0.1201, 0.5427, 0.5519], ["B", 0.5592, 0.9081, 0.8988], ["N", 0.3474, 0.0505, 0.6612], ["B", 0.4382, 0.086, 0.6211], ["O", 0.1896, 0.5774, 0.689], ["B", 0.8827, 0.309, 0.6959], ["O", 0.9044, 0.5876, 0.2505], ["B", 0.0935, 0.1908, 0.885], ["B", 0.2656, 0.4373, 0.3026], ["B", 0.8309, 0.0869, 0.894], ["O", 0.0798, 0.4565, 0.5204], ["O", 0.9801, 0.8964, 0.833], ["N", 0.1773, 0.219, 0.6927], ["O", 0.0105, 0.4665, 0.9109], ["B", 0.393, 0.8701, 0.4421], ["B", 0.0645, 0.6953, 0.6077], ["B", 0.9396, 0.9339, 0.5489], ["O", 0.5477, 0.1712, 0.3797], ["B", 0.6281, 0.7999, 0.8061], ["B", 0.2713, 0.7583, 0.6118], ["B", 0.8073, 0.6535, 0.6348], ["N", 0.2299, 0.4422, 0.4209], ["B", 0.3577, 0.5179, 0.4467], ["O", 0.1037, 0.6744, 0.7438], ["B", 0.712, 0.601, 0.3505], ["N", 0.6795, 0.9315, 0.6454], ["O", 0.1071, 0.6551, 0.2937], ["B", 0.8807, 0.6299, 0.8303], ["N", 0.1848, 0.8188, 0.6287], ["O", 0.7884, 0.1041, 0.2177], ["N", 0.5793, 0.1655, 0.5154], ["O", 0.5585, 0.668, 0.825], ["N", 0.9164, 0.6332, 0.6102], ["O", 0.7575, 0.6684, 0.2171], ["O", 0.7706, 0.8693, 0.7981], ["O", 0.4723, 0.6412, 0.4323], ["N", 0.7473, 0.0179, 0.2953], ["B", 0.0351, 0.0957, 0.4855], ["N", 0.7992, 0.8714, 0.5291], ["N", 0.3422, 0.8076, 0.3979], ["O", 0.406, 0.8188, 0.3157], ["B", 0.5487, 0.3441, 0.2325], ["N", 0.6983, 0.5034, 0.6341], ["O", 0.1741, 0.4811, 0.2909], ["B", 0.6759, 0.2805, 0.5434], ["B", 0.237, 0.4577, 0.8687], ["N", 0.1641, 0.1131, 0.8738], ["N", 0.8239, 0.1787, 0.6815], ["N", 0.3587, 0.2063, 0.3537], ["O", 0.9324, 0.0338, 0.6635], ["O", 0.7519, 0.874, 0.2324], ["B", 0.4018, 0.928, 0.2944], ["B", 0.1926, 0.6935, 0.3936], ["N", 0.4198, 0.1582, 0.581], ["N", 0.3334, 0.8748, 0.7794], ["O", 0.6864, 0.4263, 0.2209], ["B", 0.4466, 0.8596, 0.3613], ["N", 0.7206, 0.1827, 0.4363], ["B", 0.2812, 0.2464, 0.3344], ["N", 0.1212, 0.3319, 0.8902], ["B", 0.8557, 0.8197, 0.8112], ["B", 0.7952, 0.4919, 0.6004], ["O", 0.912, 0.7466, 0.4364], ["N", 0.1095, 0.8154, 0.4901], ["B", 0.1513, 0.9556, 0.5098], ["N", 0.1462, 0.5666, 0.3655], ["B", 0.2277, 0.7306, 0.7661], ["B", 0.1421, 0.5682, 0.3156], ["O", 0.3691, 0.5826, 0.5658], ["N", 0.0816, 0.9551, 0.667], ["N", 0.2482, 0.4345, 0.7404], ["B", 0.0454, 0.6484, 0.2513], ["B", 0.2565, 0.8625, 0.4969], ["B", 0.4135, 0.8047, 0.7888], ["O", 0.9812, 0.9404, 0.5923], ["N", 0.1522, 0.6417, 0.5857], ["O", 0.6883, 0.8474, 0.4513], ["O", 0.8126, 0.6767, 0.8047], ["O", 0.3355, 0.0573, 0.9023], ["N", 0.7597, 0.3859, 0.5673], ["B", 0.3018, 0.7081, 0.898], ["B", 0.5764, 0.7208, 0.4638], ["O", 0.6325, 0.5392, 0.3134], ["O", 0.3342, 0.803, 0.4826], ["B", 0.6947, 0.8113, 0.6311], ["N", 0.9397, 0.4393, 0.7113], ["O", 0.4035, 0.9405, 0.2463], ["O", 0.292, 0.4512, 0.6573], ["B", 0.6094, 0.1268, 0.4711], ["O", 0.7808, 0.5502, 0.3795], ["B", 0.8076, 0.0564, 0.665], ["B", 0.3341, 0.227, 0.5791], ["N", 0.3049, 0.0016, 0.5145], ["B", 0.8287, 0.6832, 0.3992], ["B", 0.0375, 0.5865, 0.8887], ["B", 0.021, 0.0099, 0.8615], ["B", 0.264, 0.3166, 0.503], ["B", 0.5991, 0.0898, 0.3986], ["B", 0.2438, 0.4928, 0.6953], ["N", 0.5134, 0.2931, 0.6856], ["B", 0.0694, 0.5578, 0.7148], ["B", 0.7845, 0.5645, 0.2285], ["B", 0.9956, 0.3383, 0.9031], ["B", 0.441, 0.071, 0.2328], ["B", 0.4351, 0.1358, 0.3511], ["N", 0.9482, 0.0724, 0.8828], ["H", 0.223, 0.7445, 0.2171], ["H", 0.0349, 0.8514, 0.2047], ["H", 0.7863, 0.0778, 0.1858], ["H", 0.0313, 0.9983, 0.219], ["H", 0.4243, 0.6285, 0.8816], ["H", 0.4089, 0.0374, 0.8945], ["H", 0.1833, 0.8047, 0.8909], ["H", 0.6145, 0.623, 0.8267]]}, "structure_after_r2scan": {"lattice_angstrom": [[10.97, 0.0, 0.0], [-5.485, 9.5, 0.0], [0.0, 0.0, 28.954]], "sites_fractional": [["W", 0.1417, 0.7335, 0.0642], ["S", 0.8074, 0.3999, 0.0099], ["S", 0.8082, 0.4003, 0.1182], ["W", 0.3081, 0.0669, 0.0635], ["S", 0.9754, 0.7331, 0.0096], ["S", 0.9744, 0.7335, 0.118], ["W", 0.1422, 0.2336, 0.0635], ["S", 0.8083, 0.8999, 0.0094], ["S", 0.8085, 0.8999, 0.118], ["W", 0.3087, 0.5669, 0.0641], ["S", 0.975, 0.2337, 0.0098], ["S", 0.9751, 0.2332, 0.1176], ["W", 0.475, 0.9003, 0.064], ["S", 0.1426, 0.5675, 0.0104], ["S", 0.1418, 0.5665, 0.1183], ["W", 0.4749, 0.4003, 0.0633], ["S", 0.1415, 0.0666, 0.0092], ["S", 0.1419, 0.0673, 0.1176], ["W", 0.6419, 0.7336, 0.0638], ["S", 0.3082, 0.4009, 0.0093], ["S", 0.3087, 0.3997, 0.1179], ["W", 0.8077, 0.0661, 0.0637], ["S", 0.475, 0.7336, 0.0098], ["S", 0.4756, 0.7337, 0.1183], ["W", 0.6413, 0.2336, 0.064], ["S", 0.308, 0.8995, 0.0097], ["S", 0.3087, 0.901, 0.1182], ["W", 0.808, 0.5667, 0.0639], ["S", 0.475, 0.2332, 0.0092], ["S", 0.4741, 0.234, 0.1175], ["W", 0.9749, 0.9001, 0.0637], ["S", 0.6422, 0.5673, 0.0094], ["S", 0.6408, 0.5662, 0.1179], ["W", 0.9747, 0.4006, 0.0639], ["S", 0.6411, 0.0671, 0.0099], ["S", 0.6416, 0.0669, 0.1183], ["N", 0.152, 0.2158, 0.4709], ["B", 0.2617, 0.3042, 0.6497], ["N", 0.0155, 0.9132, 0.2235], ["N", 0.6094, 0.9673, 0.371], ["B", 0.2796, 0.139, 0.7749], ["N", 0.2832, 0.0567, 0.8138], ["B", 0.6704, 0.7439, 0.542], ["O", 0.9166, 0.0235, 0.4629], ["B", 0.0855, 0.0645, 0.6738], ["B", 0.2138, 0.9268, 0.6511], ["N", 0.6148, 0.713, 0.5882], ["B", 0.4493, 0.0949, 0.5361], ["B", 0.2344, 0.0546, 0.8593], ["O", 0.2944, 0.2556, 0.6111], ["B", 0.2398, 0.4923, 0.7773], ["O", 0.2209, 0.2819, 0.3111], ["B", 0.8679, 0.8339, 0.2281], ["B", 0.1305, 0.2972, 0.4376], ["O", 0.2064, 0.2072, 0.7706], ["B", 0.7047, 0.0041, 0.3345], ["B", 0.6095, 0.3835, 0.6595], ["O", 0.1411, 0.7212, 0.2166], ["O", 0.3207, 0.2392, 0.5319], ["O", 0.5195, 0.0023, 0.4448], ["O", 0.5058, 0.3973, 0.259], ["N", 0.0711, 0.9875, 0.5128], ["B", 0.4679, 0.6779, 0.5888], ["B", 0.436, 0.5534, 0.5208], ["B", 0.529, 0.4896, 0.2933], ["O", 0.5097, 0.83, 0.8004], ["N", 0.8778, 0.5608, 0.8859], ["N", 0.1334, 0.6819, 0.9053], ["N", 0.2636, 0.6346, 0.7769], ["B", 0.8336, 0.0281, 0.2562], ["N", 0.5683, 0.6687, 0.5064], ["O", 0.3833, 0.8176, 0.9019], ["N", 0.3526, 0.1019, 0.7416], ["O", 0.1093, 0.6811, 0.421], ["N", 0.5297, 0.2077, 0.2269], ["B", 0.1428, 0.4401, 0.3936], ["O", 0.2129, 0.4155, 0.8173], ["O", 0.4151, 0.0202, 0.3188], ["N", 0.3663, 0.4432, 0.4877], ["B", 0.9541, 0.8925, 0.6359], ["N", 0.28, 0.5679, 0.8847], ["B", 0.8762, 0.244, 0.4275], ["O", 0.8479, 0.7475, 0.3619], ["B", 0.0544, 0.7338, 0.4526], ["O", 0.4214, 0.5133, 0.3058], ["B", 0.2033, 0.2762, 0.7317], ["B", 0.3215, 0.9921, 0.7762], ["N", 0.4291, 0.7738, 0.6103], ["B", 0.5571, 0.9107, 0.6245], ["N", 0.6534, 0.9483, 0.9008], ["B", 0.8105, 0.8941, 0.4772], ["O", 0.8299, 0.1946, 0.9115], ["N", 0.8129, 0.7619, 0.6416], ["B", 0.4086, 0.1432, 0.6956], ["O", 0.5484, 0.0302, 0.6168], ["N", 0.0117, 0.3063, 0.4143], ["B", 0.1346, 0.5326, 0.5462], ["B", 0.5206, 0.8807, 0.9016], ["N", 0.3576, 0.0373, 0.6597], ["B", 0.4508, 0.0745, 0.6202], ["O", 0.1884, 0.567, 0.6798], ["B", 0.8865, 0.2969, 0.6837], ["O", 0.9321, 0.609, 0.26], ["B", 0.054, 0.1657, 0.8797], ["B", 0.2802, 0.4258, 0.3017], ["B", 0.7941, 0.0581, 0.898], ["O", 0.0985, 0.4515, 0.5131], ["O", 0.9318, 0.8543, 0.8392], ["N", 0.1802, 0.2086, 0.6865], ["O", 0.9854, 0.4377, 0.9206], ["B", 0.4114, 0.8607, 0.4421], ["B", 0.0778, 0.6848, 0.6026], ["B", 0.9496, 0.9113, 0.5447], ["O", 0.5616, 0.1644, 0.3807], ["B", 0.5761, 0.7531, 0.8025], ["B", 0.2831, 0.7455, 0.6067], ["B", 0.8186, 0.638, 0.6315], ["N", 0.2452, 0.4172, 0.4155], ["B", 0.3725, 0.4959, 0.4418], ["O", 0.0884, 0.6656, 0.7282], ["B", 0.7333, 0.6112, 0.3536], ["N", 0.6896, 0.915, 0.6392], ["O", 0.1417, 0.6608, 0.2962], ["B", 0.811, 0.5881, 0.8564], ["N", 0.1985, 0.8092, 0.6231], ["O", 0.9209, 0.1455, 0.2311], ["N", 0.5963, 0.1496, 0.5164], ["O", 0.4995, 0.6099, 0.8007], ["N", 0.9298, 0.6206, 0.607], ["O", 0.7923, 0.6888, 0.2213], ["O", 0.7203, 0.8256, 0.8069], ["O", 0.4859, 0.6203, 0.4269], ["N", 0.7843, 0.0426, 0.2999], ["B", 0.0485, 0.075, 0.482], ["N", 0.8091, 0.8496, 0.5246], ["N", 0.3607, 0.8008, 0.3977], ["O", 0.4314, 0.8141, 0.3154], ["B", 0.5888, 0.3523, 0.2362], ["N", 0.7126, 0.4875, 0.6325], ["O", 0.1909, 0.4731, 0.2911], ["B", 0.6963, 0.2628, 0.5444], ["B", 0.1905, 0.4318, 0.8627], ["N", 0.1249, 0.0893, 0.8674], ["N", 0.8319, 0.1641, 0.6724], ["N", 0.3702, 0.1932, 0.3522], ["O", 0.9414, 0.0179, 0.6571], ["O", 0.7888, 0.8933, 0.2404], ["B", 0.4326, 0.9258, 0.2939], ["B", 0.2121, 0.6841, 0.3947], ["N", 0.4348, 0.1496, 0.5803], ["N", 0.3034, 0.8539, 0.7736], ["O", 0.7236, 0.4467, 0.2248], ["B", 0.4665, 0.8534, 0.3613], ["N", 0.7373, 0.1737, 0.4368], ["B", 0.2942, 0.2309, 0.3303], ["N", 0.0792, 0.3055, 0.885], ["B", 0.7987, 0.773, 0.824], ["B", 0.8123, 0.4756, 0.6004], ["O", 0.9337, 0.7338, 0.4404], ["N", 0.1272, 0.7951, 0.4944], ["B", 0.1685, 0.9385, 0.5109], ["N", 0.1671, 0.5581, 0.3663], ["B", 0.2013, 0.7136, 0.7563], ["B", 0.1673, 0.5648, 0.3165], ["O", 0.3779, 0.5634, 0.5614], ["N", 0.0926, 0.9426, 0.6629], ["N", 0.2289, 0.418, 0.7342], ["B", 0.072, 0.6626, 0.2568], ["B", 0.2762, 0.8474, 0.4989], ["B", 0.3723, 0.7765, 0.7879], ["O", 0.9917, 0.9184, 0.5879], ["N", 0.1647, 0.6313, 0.58], ["O", 0.7075, 0.8202, 0.445], ["O", 0.7423, 0.6266, 0.8275], ["O", 0.2766, 0.0102, 0.8973], ["N", 0.7806, 0.3664, 0.5689], ["B", 0.2612, 0.6818, 0.8988], ["B", 0.5893, 0.7, 0.4588], ["O", 0.6548, 0.5587, 0.3162], ["O", 0.3544, 0.7908, 0.4823], ["B", 0.7049, 0.794, 0.6264], ["N", 0.9334, 0.4293, 0.6954], ["O", 0.4536, 0.9488, 0.2465], ["O", 0.2992, 0.443, 0.6532], ["B", 0.6262, 0.1152, 0.4718], ["O", 0.7352, 0.5454, 0.3956], ["B", 0.8176, 0.041, 0.6578], ["B", 0.348, 0.2161, 0.5767], ["N", 0.3229, 0.9882, 0.5145], ["B", 0.8495, 0.6813, 0.4029], ["B", 0.9958, 0.5588, 0.904], ["B", 0.9797, 0.9787, 0.8626], ["B", 0.2781, 0.2974, 0.4991], ["B", 0.6137, 0.0829, 0.399], ["B", 0.2392, 0.4804, 0.689], ["N", 0.516, 0.2821, 0.6834], ["B", 0.0626, 0.5482, 0.7013], ["B", 0.8168, 0.585, 0.2343], ["B", 0.9612, 0.3101, 0.9062], ["B", 0.4918, 0.0805, 0.2341], ["B", 0.4509, 0.127, 0.3506], ["N", 0.91, 0.0445, 0.8837], ["H", 0.2392, 0.748, 0.216], ["H", 0.0742, 0.8719, 0.2123], ["H", 0.9265, 0.127, 0.1988], ["H", 0.0685, 0.0192, 0.2245], ["H", 0.3776, 0.606, 0.8709], ["H", 0.3437, 0.9803, 0.8906], ["H", 0.1411, 0.7777, 0.9038], ["H", 0.5563, 0.5656, 0.8035]]}, "definitions": "The barrier for holes is the channel's valence edge less the insulator's, and that for electrons is the insulator's conduction edge less the channel's. By our own rule, the glass's valence edge passes over one filled level for every 20 anions, which in oxides usually puts it 0.2 to 0.7 eV under the highest, and with nitrogen can put it further. Its conduction edge passes over up to as many empty levels that are spread over fewer than ten atoms.", "run_times": ["r²SCAN and HSE06 on the channel in our DFT code, 2 runs (3 to 12 atoms): 22 to 28 s each on 16 vCPUs (AMD EPYC, Intel Xeon).", "melt, quench and vibrations of the glass with PET-MAD, 6 runs (143 atoms): 3,389 to 4,560 s each on 4 vCPUs (AMD EPYC).", "r²SCAN relaxation of the glass in our DFT code, 6 runs (143 atoms): 222 to 706 s each on 16 vCPUs (AMD EPYC).", "levels of the glass in our DFT code, once with HSE06 and twice with dielectric-dependent PBE0, 6 runs (143 atoms): 237 to 457 s each on 16 vCPUs (AMD EPYC, Intel Xeon).", "melt and quench of the film with PET-MAD, 16 runs (174 atoms): 1,191 to 3,802 s each on 4 vCPUs (AMD EPYC, Intel Xeon).", "relaxation of the sheet on the film with PET-MAD and D3, 16 runs (210 atoms): 469 to 1,260 s each on 4 vCPUs (AMD EPYC).", "r²SCAN+rVV10 relaxation of the stack in our DFT code, 16 runs (210 atoms): 71 to 200 s each on 16 vCPUs (AMD EPYC, Intel Xeon)."]}